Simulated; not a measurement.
{"formula": "ScAl7N8", "space_group": "Cm", "property": "a calculation that gave no result", "of": {"calculation": "a search for hops corrected by DFT", "settings": {"ion": "N", "by": "vacancy", "directions": 1}}, "method": {"name": "a search for hops corrected by DFT, for the crystal as relaxed in r²SCAN", "program": "UPET 0.3.1, and the DFT code"}, "notes": ["The remaining notes are on the crystal's structure and ground state.", "The gap in r²SCAN is typically 20 to 30% too narrow, by our tests."], "structure": {"cell": {"a": 10.037, "b": 6.321, "c": 7.426, "beta": 132.42}, "sites": [["Sc", "2a", 0, 0, 0], ["Al", "2a", 0.0914, 0, 0.6677], ["Al", "2a", 0.5068, 0, 0.0055], ["Al", "2a", 0.5827, 0, 0.6645], ["Al", "4b", 0.2544, 0.253, 0.5017], ["Al", "4b", 0.3413, 0.2476, 0.1728], ["N", "2a", 0.2063, 0, 1.0004], ["N", "2a", 0.2828, 0, 0.6683], ["N", "2a", 0.7004, 0, 0.0034], ["N", "2a", 0.762, 0, 0.6476], ["N", "4b", 0.0329, 0.2643, 0.1804], ["N", "4b", 0.4455, 0.2523, 0.5033]], "relaxed_in": "r²SCAN", "starting_structure": "an ordered model of a disordered alloy, made by putting other elements into a structure from the Materials Project or the Crystallography Open Database and relaxing it with the learned potential PET-OMat"}, "ground_state": {"method": "r²SCAN", "program": "dft", "energy_above_hull_meV_per_atom": 84, "magnetic_order": "none"}, "notes_on_the_results": {"notes": ["No barrier is given for N by vacancies, since DFT didn't settle the saddle in 10 steps from the learned potential's structure. The search ran in the learned potential PET-MAD, in a supercell of 64 atoms that repeats every 9.8 Å, with the crystal's lattice held. The vacancy is made by removing N³⁻, against a uniform background charge. A real vacancy may take a lower charge than that. As the potential relaxes it in this supercell, without DFT, the vacancy is lowest at N5. It is 0.02 eV higher at N4, 0.27 eV higher at N1, 0.56 eV higher at N2 and 0.59 eV higher at N6. In r²SCAN, N3 is the lowest, and N4 is 0.18 eV higher, N5 is 0.33 eV higher, N2 is 0.60 eV higher, N6 is 0.70 eV higher and N1 is 0.94 eV higher. Energies are counted from the vacancy's lowest form, and the potential's values, in the same supercell, are in brackets. Those come from structures that the potential relaxed and DFT didn't. The vacancy's hops calculated in r²SCAN are one from N5 to N2, of 3.15 Å along ⟨112⟩, with its saddle at 2.66 eV (4.28); one from N3 to N5, of 3.12 Å, at 2.71 eV (4.27); one from N3 to N1, of 3.16 Å along b, at 2.90 eV (4.50); one from N4 to N2, of 3.16 Å along b, at 2.96 eV (4.48); one from N6 to N1, of 3.19 Å along ⟨112⟩, at 3.06 eV (4.53); one from N6 to N1, of 3.15 Å along ⟨112⟩, at 3.35 eV (4.45). DFT's steps broke off before they had settled the saddle at 3.35 eV and the saddle at 3.06 eV, so each of those energies is only the last step's, and is no result. The potential's own energies, on structures that it relaxed and DFT didn't, give 4.28 eV in this supercell. Taken as they stand, DFT's give a path along b at 2.71 eV. That figure comes from a run that broke down, so it is no result. The potential's own figures are also in doubt, since the top of a hop that may decide the barrier changes from 4.67 to 2.86 eV between supercells of 64 and 320 atoms. So large a fall of the potential's barrier probably isn't an effect of the cell's size. In 16 of 18 such falls that we tested, the saddle had slid off as it was relaxed again in the larger cell. Within one search, any second potential only recalculates the energies, with no atom moved, and its figures aren't given here."]}, "run_times": {"this_calculation": ["The learned potential PET-MAD, relaxations and nudged elastic bands for a vacancy's hops (63 atoms, at least 28 paths, minima and saddles relaxed again with 319 atoms): 26 min on 16 vCPUs (AMD EPYC).", "The learned potential PET-MAD, finite-difference Hessian to precondition DFT's steps, 12 runs (63 atoms): 41 to 77 s each on 4 vCPUs, summing to 11 min.", "r²SCAN single point, 92 runs (63 atoms, 1 k-point, charged cell): 7 to 24 s each on 4 vCPUs, summing to 19 min.", "Together these used 8.9 vCPU-hours."]}}